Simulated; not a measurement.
{"series": "recombinative desorption, as the site's atoms change (reaction: Cl* + H* → HCl(g); crystal: Ge; face: (001)-2×1; cover of the other sites: none; site: the two atoms of one dimer)", "what_changes": "the site's atoms", "about": "These values are gathered from the members' own records, and the series may have further members that aren't given here. A pair of members is compared in the methods that have both. The methods disagree on it if two put it in opposite orders, each by more than any stated margin, and it's otherwise too close to tell if one is within that margin. Signs are counted likewise. A percentage is null where the mean size is within the margin. Agreement between methods doesn't show that they're right.", "quantities": [{"quantity": "the barrier from the lowest earlier minimum on the surface to the saddle, in eV", "methods_and_checks": ["Plane-wave PAW DFT on slabs in the DFT code, with no zero-point terms. A learned potential proposed the structures, r²SCAN+rVV10 converged them, and any other method is a single point on those. This sort of step missed our check against measurements. Against 6 measured barriers to the desorption of H₂ from Si, Ge and diamond, and of HCl and HBr from Ge, with zero-point terms added and the lowest of our mechanisms for each, r²SCAN+rVV10 was off by 0.33 eV on average (15% of their mean size), and too high in 4. On the same structures the error was 0.34 eV (15%) in HSE06-D3(BJ), 0.43 eV (19%) in rev-vdW-DF2, 0.49 eV (21%) in RPBE. Of 8 differences over 0.3 eV between those cases, r²SCAN+rVV10 had the right sign in 8, and was off by 0.63 eV (39%) on average. Most of the references rest on desorption peaks with an assumed prefactor, and are uncertain by about 15%. The largest misses, on diamond, are each for one mechanism. RPBE has no dispersion term, so can put a state that dispersion binds, as it does a large adsorbed molecule, far too high. The methods' agreement is therefore also counted without it."], "members": [{"member": "at the two atoms of one dimer (Ge–Cl and Ge–H)", "r²SCAN+rVV10": 1.64, "HSE06-D3(BJ)": 1.63, "rev-vdW-DF2": 1.39, "RPBE": 1.41}, {"member": "at the two atoms of one dimer (Ge–Cl and Si–H)", "note": "Its own record lists a doubt. Its saddle is very loose, or another motion's.", "r²SCAN+rVV10": 2.11, "HSE06-D3(BJ)": 2.03, "rev-vdW-DF2": 1.85, "RPBE": 1.83}, {"member": "at the two atoms of one dimer (Ge–Cl and Sn–H)", "r²SCAN+rVV10": 1.44, "HSE06-D3(BJ)": 1.53, "rev-vdW-DF2": 1.23, "RPBE": 1.28}], "agreement": {"margin": 0.03, "all methods but RPBE": {"on_each_member's_sign": {"agree": 3, "disagree": 0}, "on_each_pair's_order": {"agree": 3, "disagree": 0}}, "all methods": {"on_each_member's_sign": {"agree": 3, "disagree": 0}, "on_each_pair's_order": {"agree": 3, "disagree": 0}}, "HSE06-D3(BJ) against r²SCAN+rVV10": {"on_each_member's_sign": {"agree": 3, "disagree": 0}, "on_each_pair's_order": {"agree": 3, "disagree": 0}, "mean_difference": 0.0, "mean_absolute_difference_as_percent_of_the_mean_size": 3.5, "mean_absolute_difference_in_changes_between_members_as_percent_of_their_mean_size": 25.4}, "rev-vdW-DF2 against r²SCAN+rVV10": {"on_each_member's_sign": {"agree": 3, "disagree": 0}, "on_each_pair's_order": {"agree": 3, "disagree": 0}, "mean_difference": -0.24, "mean_absolute_difference_as_percent_of_the_mean_size": 13.9, "mean_absolute_difference_in_changes_between_members_as_percent_of_their_mean_size": 7.5}, "RPBE against r²SCAN+rVV10": {"on_each_member's_sign": {"agree": 3, "disagree": 0}, "on_each_pair's_order": {"agree": 3, "disagree": 0}, "mean_difference": -0.223, "mean_absolute_difference_as_percent_of_the_mean_size": 12.9, "mean_absolute_difference_in_changes_between_members_as_percent_of_their_mean_size": 17.9}}}, {"quantity": "the largest rise on the whole way from the reactants to the products, any desorption included, in eV", "methods_and_checks": ["Plane-wave PAW DFT on slabs in the DFT code, with no zero-point terms. A learned potential proposed the structures, r²SCAN+rVV10 converged them, and any other method is a single point on those. This sort of step missed our check against measurements. Against 6 measured barriers to the desorption of H₂ from Si, Ge and diamond, and of HCl and HBr from Ge, with zero-point terms added and the lowest of our mechanisms for each, r²SCAN+rVV10 was off by 0.33 eV on average (15% of their mean size), and too high in 4. On the same structures the error was 0.34 eV (15%) in HSE06-D3(BJ), 0.43 eV (19%) in rev-vdW-DF2, 0.49 eV (21%) in RPBE. Of 8 differences over 0.3 eV between those cases, r²SCAN+rVV10 had the right sign in 8, and was off by 0.63 eV (39%) on average. Most of the references rest on desorption peaks with an assumed prefactor, and are uncertain by about 15%. The largest misses, on diamond, are each for one mechanism. RPBE has no dispersion term, so can put a state that dispersion binds, as it does a large adsorbed molecule, far too high. The methods' agreement is therefore also counted without it."], "members": [{"member": "at the two atoms of one dimer (Ge–Cl and Ge–H)", "r²SCAN+rVV10": 1.95, "HSE06-D3(BJ)": 1.9, "rev-vdW-DF2": 1.59, "RPBE": 1.41}, {"member": "at the two atoms of one dimer (Ge–Cl and Si–H)", "note": "Its own record lists a doubt.", "r²SCAN+rVV10": 2.3, "HSE06-D3(BJ)": 2.23, "rev-vdW-DF2": 1.95, "RPBE": 1.83}, {"member": "at the two atoms of one dimer (Ge–Cl and Sn–H)", "r²SCAN+rVV10": 1.56, "HSE06-D3(BJ)": 1.53, "rev-vdW-DF2": 1.23, "RPBE": 1.28}], "agreement": {"margin": 0.03, "all methods but RPBE": {"on_each_member's_sign": {"agree": 3, "disagree": 0}, "on_each_pair's_order": {"agree": 3, "disagree": 0}}, "all methods": {"on_each_member's_sign": {"agree": 3, "disagree": 0}, "on_each_pair's_order": {"agree": 3, "disagree": 0}}, "HSE06-D3(BJ) against r²SCAN+rVV10": {"on_each_member's_sign": {"agree": 3, "disagree": 0}, "on_each_pair's_order": {"agree": 3, "disagree": 0}, "mean_difference": -0.05, "mean_absolute_difference_as_percent_of_the_mean_size": 2.6, "mean_absolute_difference_in_changes_between_members_as_percent_of_their_mean_size": 5.4}, "rev-vdW-DF2 against r²SCAN+rVV10": {"on_each_member's_sign": {"agree": 3, "disagree": 0}, "on_each_pair's_order": {"agree": 3, "disagree": 0}, "mean_difference": -0.347, "mean_absolute_difference_as_percent_of_the_mean_size": 17.9, "mean_absolute_difference_in_changes_between_members_as_percent_of_their_mean_size": 4.1}, "RPBE against r²SCAN+rVV10": {"on_each_member's_sign": {"agree": 3, "disagree": 0}, "on_each_pair's_order": {"agree": 3, "disagree": 0}, "mean_difference": -0.43, "mean_absolute_difference_as_percent_of_the_mean_size": 22.2, "mean_absolute_difference_in_changes_between_members_as_percent_of_their_mean_size": 35.1}}}, {"quantity": "the reaction energy, in eV", "methods_and_checks": ["Plane-wave PAW DFT on slabs in the DFT code, with no zero-point terms. A learned potential proposed the structures, r²SCAN+rVV10 converged them, and any other method is a single point on those. This sort of step missed our check against measurements. Against 6 measured barriers to the desorption of H₂ from Si, Ge and diamond, and of HCl and HBr from Ge, with zero-point terms added and the lowest of our mechanisms for each, r²SCAN+rVV10 was off by 0.33 eV on average (15% of their mean size), and too high in 4. On the same structures the error was 0.34 eV (15%) in HSE06-D3(BJ), 0.43 eV (19%) in rev-vdW-DF2, 0.49 eV (21%) in RPBE. Of 8 differences over 0.3 eV between those cases, r²SCAN+rVV10 had the right sign in 8, and was off by 0.63 eV (39%) on average. Most of the references rest on desorption peaks with an assumed prefactor, and are uncertain by about 15%. The largest misses, on diamond, are each for one mechanism. RPBE has no dispersion term, so can put a state that dispersion binds, as it does a large adsorbed molecule, far too high. The methods' agreement is therefore also counted without it."], "members": [{"member": "at the two atoms of one dimer (Ge–Cl and Ge–H)", "r²SCAN+rVV10": 1.95, "HSE06-D3(BJ)": 1.9, "rev-vdW-DF2": 1.59, "RPBE": 1.29}, {"member": "at the two atoms of one dimer (Ge–Cl and Si–H)", "note": "Its own record lists a doubt.", "r²SCAN+rVV10": 2.3, "HSE06-D3(BJ)": 2.23, "rev-vdW-DF2": 1.95, "RPBE": 1.65}, {"member": "at the two atoms of one dimer (Ge–Cl and Sn–H)", "r²SCAN+rVV10": 1.56, "HSE06-D3(BJ)": 1.53, "rev-vdW-DF2": 1.22, "RPBE": 0.91}], "agreement": {"margin": 0.03, "all methods but RPBE": {"on_each_member's_sign": {"agree": 3, "disagree": 0}, "on_each_pair's_order": {"agree": 3, "disagree": 0}}, "all methods": {"on_each_member's_sign": {"agree": 3, "disagree": 0}, "on_each_pair's_order": {"agree": 3, "disagree": 0}}, "HSE06-D3(BJ) against r²SCAN+rVV10": {"on_each_member's_sign": {"agree": 3, "disagree": 0}, "on_each_pair's_order": {"agree": 3, "disagree": 0}, "mean_difference": -0.05, "mean_absolute_difference_as_percent_of_the_mean_size": 2.6, "mean_absolute_difference_in_changes_between_members_as_percent_of_their_mean_size": 5.4}, "rev-vdW-DF2 against r²SCAN+rVV10": {"on_each_member's_sign": {"agree": 3, "disagree": 0}, "on_each_pair's_order": {"agree": 3, "disagree": 0}, "mean_difference": -0.35, "mean_absolute_difference_as_percent_of_the_mean_size": 18.1, "mean_absolute_difference_in_changes_between_members_as_percent_of_their_mean_size": 2.7}, "RPBE against r²SCAN+rVV10": {"on_each_member's_sign": {"agree": 3, "disagree": 0}, "on_each_pair's_order": {"agree": 3, "disagree": 0}, "mean_difference": -0.653, "mean_absolute_difference_as_percent_of_the_mean_size": 33.7, "mean_absolute_difference_in_changes_between_members_as_percent_of_their_mean_size": 1.4}}}]}